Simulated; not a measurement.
{"formula": "Ru2Si3", "space_group": "P-4c2", "property": "band gap under pressure", "method": {"name": "r²SCAN, from cells of slightly less and more volume with the shape and atoms relaxed, at 0 K", "program": "dft", "known_error": "In our tests of r²SCAN on nine mostly stiff crystals without moments, the gap's dE/d ln V was on average 1.0 eV from the measured one and its dE/dP 7 meV per GPa, though a soft crystal's error per GPa can be many times that."}, "notes": ["The remaining notes are on the crystal's structure and ground state.", "A real form can lie above another if it is made at high pressure or temperature. DFT can also misrank two forms, as r²SCAN puts rutile above anatase, and hcp Co above bcc.", "In an intermetallic compound, boride, carbide or silicide of a transition metal, the gap in r²SCAN can be too wide as well as too narrow."], "caution": "Some of these results are doubtful; see the notes after them.", "structure": {"cell": {"a": 5.568, "c": 8.861}, "sites": [["Ru", "2a", 0, 0, 0.25], ["Ru", "2d", 0.5, 0.5, 0], ["Ru", "4i", 0, 0.5, 0.1275], ["Si", "4e", 0.3286, 0.3286, 0.25], ["Si", "8j", 0.1443, 0.2963, 0.907]], "relaxed_in": "r²SCAN", "starting_structure": "a calculated one from the Materials Project"}, "values": {"gap_slope_with_pressure_meV_per_GPa": 0.1, "gap_slope_with_log_volume_eV": -0.03, "least_direct_gap_slope_with_log_volume_eV": -0.03, "hydrostatic_bulk_modulus_GPa": 216}, "ground_state": {"method": "r²SCAN", "program": "dft", "energy_above_hull_meV_per_atom": 27, "band_gap_eV": 0.52, "magnetic_order": "none"}, "notes_on_the_results": {"notes": ["With 2% less and more volume (steps of 0.02 in ln V), and the shape and atoms relaxed, the pressure changes by +4.52 and −4.12 GPa, which is a bulk modulus of 216 GPa. Each 1% of volume changes a by 0.32% and c by 0.36%.", "The r²SCAN gap changes by 0 meV when squeezed and by −1 meV when stretched, so dE/d ln V is −0.03 eV and dE/dP is 0.1 meV per GPa.", "The gap stays direct, so the least direct gap has nearly the same slope.", "A small strain leads to a lower energy, so the structure may be unstable, and these results are for it with its symmetry kept.", "A slope of under 1 eV in the volume is within the method's error, so even its sign is unsure.", "The remaining notes are on the crystal's structure and ground state.", "The crystal lies 27 meV per atom above another structure of this formula, one from the Materials Project in space group Pbcn."]}, "run_times": {"this_property": ["r²SCAN relaxation in a fixed cell, 5 runs (20 atoms, 150 k-points): from 10 s (1 step) to 23 s (2 steps) on 16 vCPUs (AMD EPYC), summing to 83 s.", "r²SCAN single point with band energies, 3 runs (20 atoms, 96 k-points, bands at 15 k-points): 20 to 24 s each on 4 vCPUs (AMD EPYC), summing to 66 s.", "Together these used 27 vCPU-minutes."]}}